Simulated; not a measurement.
{"formula": "Fr2TlYbF6", "space_group": "Fm-3m", "property": "band gap", "method": {"name": "HSE06, without phonons or spin–orbit coupling", "program": "dft", "known_error": "We have no test on such magnets, and in our tests on 44 magnetic insulators of 3d metals HSE06 missed the measured gap by 0.7 eV on average."}, "notes": ["The least direct gap is taken within one spin.", "Spin–orbit coupling, which is left out, splits a partly filled f shell, and may change this gap markedly.", "The remaining notes are on the crystal's structure and ground state.", "Nearly all the compounds of Fr from which the hull is built are copies of like elements' compounds, so a missing competing phase is likelier than usual.", "r²SCAN binds trivalent Yb too weakly, by about 0.6 eV for each Yb atom beyond its usual error, and divalent YbCl₂ by 0.4, in our tests against measurement. It also puts Yb's filled 4f levels too high, which narrows the gap of a compound of divalent Yb or closes it.", "r²SCAN can choose the wrong magnetic order, or give one to a crystal that really has none."], "caution": "The crystal's structure or ground state is in some doubt; see the notes after the results.", "structure": {"cell": {"a": 9.637}, "sites": [["Fr", "8c", 0.25, 0.25, 0.25], ["Tl", "4a", 0, 0, 0], ["Yb", "4b", 0.5, 0.5, 0.5], ["F", "24e", 0.2781, 0, 0]], "relaxed_in": "r²SCAN", "starting_structure": "a guess, made by putting other elements into another crystal's structure, with its cell estimated from like compounds, by learned potentials and a fit to DFT's volumes"}, "values": {"band_gap_eV": 4.72, "gap_type": "indirect", "valence_top_at": "L", "conduction_bottom_at": "X", "least_direct_gap_eV": 4.76, "least_direct_gap_at": "L", "band_gap_with_spin_orbit_eV": null}, "ground_state": {"method": "r²SCAN", "program": "dft", "energy_above_hull_meV_per_atom": 0, "band_gap_eV": 1.02, "band_gap_with_spin_orbit_eV": 0.82, "magnetic_order": "ferromagnetic", "kind_of_order_is_decided_in_this_method": false}, "notes_on_the_results": {"notes": ["Both edges belong to the minority spin.", "HSE06 with spin–orbit coupling isn't set up here for magnets. The change that the coupling makes in r²SCAN would leave a gap of 4.53 eV, but what it does to this partly filled shell there needn't hold in HSE06.", "The remaining notes are on the crystal's structure and ground state.", "The magnetic order is undecided, since the lowest states are too close to rank with confidence.", "A distortion to a lower symmetry shifts atoms by up to 0.02 Å, which is averaged out in the structure that is given."]}, "run_times": {"this_property": ["HSE06 single point with band energies (10 atoms, 3×3×3 k-mesh, bands at 3 k-points, spin-polarised): 2.6 min on 16 vCPUs (AMD EPYC)."]}}